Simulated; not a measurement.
{"material": "amorphous SiO₂/largely crystalline HfO₂ with an oxide layer of 50% Ac and 50% Tl, at 3.6×10¹⁴ cations/cm²", "family": "thinner and thicker dipole layers between amorphous silica and largely crystalline hafnia", "design": {"dopant": "Ac", "codopant": "Tl", "share": 50, "cations": 4}, "added_cations_1e14_per_cm2": {"Ac": 1.81, "Tl": 1.81}, "method": "Learned potentials made this structure. NEP89 quenched the two films, and PET-MAD relaxed them, and then, with every mass set to 25 u, melted the middle of the stack at 5000 K, held it at 3200 K for 4.5 ps, cooled it to 1400 K in 9 ps and then to 100 K, and relaxed it. r²SCAN at 500 eV (PAW, Γ point, dipole correction) then relaxed it for up to 12 steps, towards 0.12 eV/Å. Atoms tagged 0 stayed where the potentials put them, and those tagged 2 moved as one body. The undoped stacks' and crystalline oxides' values were calculated beforehand in the DFT code, with the same PAW files. A threshold shift is the vacuum step of a blank, which is the same stack with a layer of HfO₂, less this stack's. The blank's layer has as many cations as this one. What HSE06 adds to the blank is taken from a blank with eight. No cell was tested for whether bonds still join the silica to the hafnia.", "check_against_measurements": "At this dose the method failed its check. With La, Al and Y, mean shifts from the blank were 0.165 V off, where predicting no shift gives 0.166, though the three came out in the measured order. From the stack with no layer, which wasn't the check's zero, they were 0.05 V off. The measured values were interpolated or scaled from other doses, and the other elements and quantities are unchecked at this one. No measured shift was compared for Ac. No measured shift was compared for Tl.", "limits": "There is no silicon channel, gate metal or fixed charge, and the layer was put at the interface by hand. The potentials have no explicit long-range electrostatics. PET-MAD's energies favour large dipoles more than r²SCAN's do, so it probably exaggerates differences between layers. The slab's free faces can set its gap. The melt's height is fixed by an assumed volume for each oxide, which the added thickness mostly repeats.", "note": "This is one small glass. Its step scatters from glass to glass by 0.6 to 1.2 V, depending on the layer, so only the mean of many is a prediction. A state's shares are as the DFT code divides it among the atoms, and another division would give other shares.", "zero_of_the_shifts": "The blank only adds HfO₂ to HfO₂, which should shift nothing, yet its vacuum step lies 0.21 ± 0.05 V from that of the stack with no layer, for an unknown cause. So the zero of these shifts is unsure by about that much, and those from the blank were mostly more negative than the measured ones.", "threshold_shift_of_all_cells_V": {"mean": -0.551, "standard_error": 0.073, "cells": 127, "mean_from_the_stack_with_no_layer": -0.332}, "r2SCAN": {"vacuum_step_hafnia_less_silica_eV": -2.365, "slab_gap_eV": 3.218, "highest_filled_state_shares": {"O": 0.91, "Si": 0.03, "Hf": 0.0, "Ac": 0.05, "Tl": 0.0}, "lowest_empty_state_shares": {"O": 0.42, "Si": 0.01, "Hf": 0.33, "Ac": 0.02, "Tl": 0.22}, "threshold_shift_V": 0.823, "largest_force_left_eV_per_angstrom": 0.081, "dopants": {"Ac": {"effective_coordination_number": 4.99, "oxygen_bond_angstrom": 2.451, "share_of_its_oxygens_on_Si": 0.5, "share_of_its_oxygens_on_Hf": 0.7}, "Tl": {"effective_coordination_number": 3.78, "oxygen_bond_angstrom": 2.673, "share_of_its_oxygens_on_Si": 1.0, "share_of_its_oxygens_on_Hf": 0.38}}, "Si_O_Si_bridges": 41, "oxygens_on_one_Si": 14, "O_O_bonds": 0}, "structure_from_the_learned_potentials": {"cell_angstrom": [10.5, 10.5, 28.0], "elements": "O Si Si Si O O O Si O O O O O O O Si O O Si Si O O Si O O Si O O Si O Si O Si O Si O O O Si O O O O O Si Si O O O Si O O O O Si O O Si O O O O O Si O Si O Si Si Si O O O O O Hf O Hf O O Hf Hf Hf Hf Hf O O O Hf O O O O Hf O Hf O O O O O O O O O O O O O Hf O Hf Hf O Hf Hf O O O O Hf Hf O O O Hf O O Hf O Hf Hf Hf O O O Hf O O O O Hf O O Ac Tl O O Tl O O Ac", "tags": "11101010011010101100010010001110100001111110111101101010100001010011101011112111111121212122222122121222122212212221111121112221112222112212212111111111", "positions_angstrom": [[2.478, 10.177, 11.61], [5.591, 9.23, 9.964], [2.537, 7.619, 13.121], [6.634, 8.382, 7.38], [8.731, 0.556, 15.271], [3.826, 2.789, 8.695], [6.571, 1.881, 14.057], [9.465, 2.589, 8.148], [0.504, 2.255, 7.684], [5.655, 4.25, 15.612], [2.031, 7.223, 9.634], [0.215, 10.23, 7.641], [6.124, 8.829, 11.478], [9.564, 5.928, 5.96], [5.138, 0.246, 10.086], [0.152, 10.073, 6.006], [3.201, 6.828, 11.86], [9.583, 2.586, 9.779], [8.408, 1.641, 5.711], [4.251, 2.934, 7.155], [5.741, 6.997, 7.382], [4.978, 0.226, 15.58], [5.97, 5.375, 7.303], [7.142, 5.053, 6.239], [7.701, 6.919, 9.738], [5.689, 0.572, 5.973], [8.088, 7.968, 6.837], [10.138, 7.206, 8.271], [0.629, 2.631, 10.317], [4.358, 8.192, 9.668], [6.659, 5.684, 10.073], [8.391, 1.663, 7.346], [3.218, 3.88, 9.768], [6.766, 9.087, 8.822], [2.854, 0.858, 6.019], [1.548, 0.157, 5.347], [4.211, 0.313, 5.303], [1.265, 1.182, 9.848], [0.468, 7.477, 9.655], [7.887, 4.757, 16.99], [5.33, 6.149, 10.806], [10.467, 0.123, 12.295], [3.57, 5.393, 9.377], [4.683, 4.481, 6.856], [1.015, 9.556, 11.637], [7.142, 8.734, 12.707], [7.687, 10.245, 12.957], [1.568, 3.81, 9.779], [3.076, 2.492, 6.094], [8.607, 6.632, 11.066], [10.167, 6.504, 10.747], [6.43, 4.784, 8.739], [0.297, 8.992, 10.28], [9.149, 4.119, 7.751], [6.428, 4.082, 17.025], [2.651, 0.53, 7.629], [6.425, 8.308, 14.098], [9.586, 7.378, 6.737], [9.504, 0.503, 5.312], [8.792, 3.213, 5.312], [6.974, 1.133, 5.122], [3.763, 3.389, 11.204], [6.045, 9.573, 6.467], [7.932, 1.016, 13.918], [5.433, 1.809, 7.01], [8.686, 4.574, 6.257], [0.674, 2.695, 11.937], [0.017, 1.592, 12.923], [3.586, 6.842, 10.19], [1.196, 0.878, 8.263], [7.759, 5.177, 11.297], [10.424, 8.464, 5.84], [8.344, 2.17, 19.202], [3.631, 2.624, 14.02], [1.378, 2.418, 19.289], [10.138, 2.87, 18.54], [10.134, 1.092, 21.063], [3.179, 2.238, 18.5], [5.498, 4.818, 18.132], [0.294, 2.627, 16.669], [4.985, 2.241, 15.316], [0.097, 0.594, 15.948], [9.962, 9.136, 18.74], [4.406, 6.34, 17.528], [6.634, 4.871, 22.451], [3.455, 2.881, 16.7], [4.885, 8.823, 22.816], [4.977, 2.079, 19.277], [4.885, 7.455, 21.345], [3.629, 8.596, 13.858], [3.13, 3.621, 20.865], [6.634, 6.339, 21.057], [10.137, 3.62, 20.868], [10.133, 4.87, 22.454], [3.132, 1.091, 21.06], [6.605, 8.433, 18.656], [4.881, 3.574, 22.816], [1.386, 8.82, 22.817], [10.33, 4.82, 18.484], [10.133, 6.339, 21.061], [2.633, 5.794, 16.925], [1.386, 3.573, 22.828], [1.383, 0.762, 22.878], [8.384, 0.766, 22.877], [5.954, 7.613, 16.856], [8.38, 6.018, 22.875], [6.641, 3.618, 20.868], [4.885, 0.764, 22.87], [5.317, 9.998, 18.607], [4.884, 2.205, 21.344], [6.641, 8.868, 20.862], [1.414, 7.476, 16.099], [1.383, 7.454, 21.342], [1.383, 6.016, 22.875], [8.384, 7.457, 21.343], [9.335, 6.035, 17.441], [6.492, 2.419, 17.118], [10.073, 7.942, 17.161], [10.337, 0.39, 17.955], [1.417, 8.352, 19.002], [10.134, 10.117, 22.448], [3.249, 9.192, 18.719], [1.08, 9.4, 15.632], [2.128, 6.602, 14.352], [3.136, 6.34, 21.061], [6.636, 10.12, 22.447], [10.136, 8.869, 20.861], [8.411, 7.45, 19.071], [6.678, 1.142, 18.684], [0.064, 5.864, 15.885], [1.383, 2.207, 21.352], [8.386, 2.209, 21.349], [3.133, 10.116, 22.447], [8.389, 3.574, 22.826], [7.897, 9.963, 18.457], [8.313, 7.646, 12.314], [3.133, 4.869, 22.452], [6.638, 1.091, 21.057], [2.77, 0.42, 18.039], [4.886, 6.016, 22.878], [8.387, 8.823, 22.818], [4.938, 8.838, 15.3], [3.133, 8.868, 20.86], [3.412, 8.243, 16.844], [1.811, 3.989, 15.224], [4.752, 5.055, 12.849], [1.142, 8.301, 12.687], [8.969, 2.053, 13.17], [7.97, 4.615, 13.863], [0.83, 1.685, 14.316], [4.69, 7.496, 19.173], [4.161, 1.139, 11.916]]}, "structure_after_r2SCAN": {"cell_angstrom": [10.5, 10.5, 28.0], "elements": "O Si Si Si O O O Si O O O O O O O Si O O Si Si O O Si O O Si O O Si O Si O Si O Si O O O Si O O O O O Si Si O O O Si O O O O Si O O Si O O O O O Si O Si O Si Si Si O O O O O Hf O Hf O O Hf Hf Hf Hf Hf O O O Hf O O O O Hf O Hf O O O O O O O O O O O O O Hf O Hf Hf O Hf Hf O O O O Hf Hf O O O Hf O O Hf O Hf Hf Hf O O O Hf O O O O Hf O O Ac Tl O O Tl O O Ac", "tags": "11101010011010101100010010001110100001111110111101101010100001010011101011112111111121212122222122121222122212212221111121112221112222112212212111111111", "positions_angstrom": [[2.32, 9.89, 11.688], [5.612, 9.095, 10.0], [2.394, 7.284, 13.204], [6.634, 8.382, 7.38], [8.712, 0.084, 15.437], [3.826, 2.789, 8.695], [6.618, 1.601, 14.373], [9.465, 2.589, 8.148], [0.504, 2.255, 7.684], [5.398, 3.85, 16.049], [2.004, 7.166, 9.684], [0.215, 10.23, 7.641], [6.167, 8.665, 11.49], [9.564, 5.928, 5.96], [5.102, 0.087, 10.124], [0.152, 10.073, 6.006], [3.116, 6.593, 11.904], [9.58, 2.525, 9.789], [8.408, 1.641, 5.711], [4.251, 2.934, 7.155], [5.741, 6.997, 7.382], [5.003, -0.336, 15.748], [5.97, 5.375, 7.303], [7.142, 5.053, 6.239], [7.646, 6.857, 9.834], [5.689, 0.572, 5.973], [8.088, 7.968, 6.837], [10.138, 7.206, 8.271], [0.591, 2.49, 10.412], [4.398, 8.017, 9.735], [6.636, 5.584, 10.129], [8.391, 1.663, 7.346], [3.204, 3.807, 9.822], [6.766, 9.087, 8.822], [2.854, 0.858, 6.019], [1.548, 0.157, 5.347], [4.211, 0.313, 5.303], [1.278, 1.095, 9.865], [0.428, 7.336, 9.671], [7.871, 3.967, 17.062], [5.307, 5.953, 10.913], [10.269, -0.201, 12.306], [3.52, 5.317, 9.404], [4.683, 4.481, 6.856], [0.875, 9.252, 11.719], [7.1, 8.454, 12.766], [7.594, 9.947, 13.159], [1.558, 3.688, 9.964], [3.076, 2.492, 6.094], [8.606, 6.464, 11.095], [10.146, 6.284, 10.704], [6.43, 4.784, 8.739], [0.154, 8.795, 10.339], [9.149, 4.119, 7.751], [6.382, 3.409, 17.312], [2.651, 0.53, 7.629], [6.324, 7.876, 14.071], [9.586, 7.378, 6.737], [9.504, 0.503, 5.312], [8.792, 3.213, 5.312], [6.974, 1.133, 5.122], [3.797, 3.338, 11.246], [6.045, 9.573, 6.467], [7.915, 0.671, 14.14], [5.433, 1.809, 7.01], [8.686, 4.574, 6.257], [0.587, 2.373, 12.046], [-0.06, 1.216, 13.001], [3.53, 6.731, 10.252], [1.196, 0.878, 8.263], [7.761, 5.009, 11.286], [10.424, 8.464, 5.84], [8.28, 1.242, 19.25], [3.672, 2.123, 14.132], [1.284, 1.443, 19.367], [10.074, 2.019, 18.638], [10.07, 0.061, 21.101], [3.097, 1.368, 18.594], [5.578, 4.168, 18.487], [0.362, 1.852, 16.809], [4.925, 1.659, 15.493], [0.104, -0.07, 16.012], [9.894, 8.33, 18.767], [4.492, 5.451, 17.338], [6.57, 3.84, 22.489], [3.382, 2.137, 16.853], [4.822, 7.792, 22.854], [4.909, 1.138, 19.326], [4.822, 6.424, 21.383], [3.51, 8.19, 13.987], [3.066, 2.589, 20.903], [6.57, 5.308, 21.095], [10.074, 2.589, 20.906], [10.07, 3.838, 22.492], [3.068, 0.06, 21.098], [6.552, 7.524, 18.684], [4.817, 2.543, 22.854], [1.323, 7.788, 22.855], [10.282, 3.974, 18.59], [10.069, 5.308, 21.099], [2.628, 5.071, 16.906], [1.322, 2.542, 22.866], [1.319, -0.269, 22.916], [8.32, -0.265, 22.915], [5.948, 6.892, 16.811], [8.317, 4.986, 22.913], [6.577, 2.587, 20.906], [4.821, -0.267, 22.908], [5.293, 9.108, 18.667], [4.821, 1.174, 21.382], [6.578, 7.837, 20.9], [1.357, 6.794, 16.198], [1.32, 6.423, 21.38], [1.319, 4.985, 22.913], [8.321, 6.425, 21.381], [9.319, 5.224, 17.54], [6.39, 1.763, 17.258], [9.94, 7.181, 17.18], [10.255, -0.412, 17.99], [1.363, 7.497, 18.913], [10.07, 9.085, 22.486], [3.24, 8.268, 18.738], [1.051, 8.714, 15.746], [1.969, 6.172, 14.347], [3.072, 5.309, 21.099], [6.573, 9.089, 22.485], [10.072, 7.838, 20.899], [8.365, 6.525, 19.13], [6.609, 0.265, 18.668], [0.048, 5.104, 15.982], [1.32, 1.176, 21.39], [8.322, 1.178, 21.388], [3.069, 9.085, 22.485], [8.325, 2.543, 22.864], [7.849, 9.076, 18.543], [8.334, 7.431, 12.384], [3.069, 3.838, 22.49], [6.574, 0.06, 21.095], [2.78, -0.459, 18.116], [4.822, 4.985, 22.916], [8.324, 7.792, 22.856], [4.882, 8.279, 15.37], [3.07, 7.837, 20.898], [3.421, 7.468, 16.84], [1.75, 3.332, 15.308], [4.717, 4.871, 12.909], [1.011, 7.988, 12.755], [8.94, 1.731, 13.389], [7.884, 4.238, 13.89], [0.804, 1.087, 14.361], [4.667, 6.592, 19.156], [3.939, 0.984, 11.828]]}, "run_times": ["melt and quench of 2 cells with the learned potential PET-MAD, 64 runs (152 atoms): 2,760 to 8,044 s each on 4 vCPUs (AMD EPYC).", "r²SCAN relaxation, 127 runs (152 atoms): 263 to 1,882 s each on 16 vCPUs (AMD EPYC, Intel Xeon).", "HSE06 single point, 4 runs (152 atoms): 665 to 1,235 s each on 16 vCPUs (AMD EPYC, Intel Xeon)."]}